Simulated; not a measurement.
{"formula": "C6H14Cl3N2NaO8", "space_group": "P-1", "property": "effective masses", "method": {"name": "r²SCAN+rVV10 without spin–orbit coupling or phonons, as the bare bands' conductivity masses, averaged over each edge's carriers at 300 K", "program": "The DFT code and BoltzTraP2 26.3.1"}, "notes": ["A carrier's mass is the harmonic mean over directions.", "The distance to the next band is the least at one k-point, among the states within 0.1 eV of the edge.", "Values are capped at 50 mₑ. A heavier mass is only rough, and the interpolation's noise can make it far too light.", "Coordinates of k are in the reciprocal axes of the conventional cell.", "The remaining notes are on the crystal's structure and ground state.", "The gap in r²SCAN+rVV10 is typically 20 to 30% too narrow, by our tests."], "caution": "Some of these results are doubtful; see the notes after them.", "structure": {"cell": {"a": 6.44, "b": 8.383, "c": 13.56, "alpha": 78.86, "beta": 80.05, "gamma": 89.18}, "sites": [["Na", "2i", 0.2445, 0.4277, 0.0165], ["C", "2i", 0.2515, 0.5769, 0.5029], ["C", "2i", 0.2635, 0.4386, 0.457], ["C", "2i", 0.2794, 0.727, 0.4335], ["C", "2i", 0.3015, 0.4575, 0.3514], ["C", "2i", 0.3159, 0.7328, 0.33], ["C", "2i", 0.339, 0.8941, 0.2564], ["O", "2i", 0.0806, 0.5348, 0.8779], ["O", "2i", 0.142, 0.2756, 0.7789], ["O", "2i", 0.1444, 0.1552, 0.0538], ["O", "2i", 0.1757, 0.8249, 0.7344], ["O", "2i", 0.1709, 0.9554, 0.2326], ["O", "2i", 0.268, 0.8973, 0.963], ["O", "2i", 0.4227, 0.6256, 0.0726], ["O", "2i", 0.4775, 0.0484, 0.7761], ["N", "2i", 0.215, 0.5673, 0.604], ["N", "2i", 0.3283, 0.5999, 0.2881], ["H", "2i", 0.0283, 0.2037, 0.7735], ["H", "2i", 0.0586, 0.8982, 0.7287], ["H", "2i", 0.0978, 0.4458, 0.84], ["H", "2i", 0.1211, 0.6351, 0.8285], ["H", "2i", 0.1626, 0.0965, 0.1217], ["H", "2i", 0.1284, 0.8702, 0.9494], ["H", "2i", 0.2025, 0.0776, 0.0108], ["H", "2i", 0.1949, 0.4578, 0.6527], ["H", "2i", 0.2082, 0.6701, 0.6337], ["H", "2i", 0.266, 0.2072, 0.7782], ["H", "2i", 0.2964, 0.893, 0.7343], ["H", "2i", 0.3577, 0.9345, 0.8966], ["H", "2i", 0.3683, 0.7293, 0.0408], ["H", "2i", 0.389, 0.6185, 0.1468], ["Cl", "2i", 0.2295, 0.251, 0.5354], ["Cl", "2i", 0.2644, 0.9053, 0.4785], ["Cl", "2i", 0.3158, 0.2886, 0.2949]], "relaxed_in": "r²SCAN+rVV10", "starting_structure": "a measured one from the Crystallography Open Database"}, "values": {"electron_mass_mₑ": 6.6, "electron_masses_by_direction_mₑ": {"along [110]": 3.4, "at 16° from [1−10]": 6.1, "normal to the ab plane": "over 50"}, "electron_density_of_states_mass_mₑ": 7.1, "effective_density_of_conduction_states_at_300_K_per_cm3": 4.8e+20, "conduction_bottom_at": "zone-boundary point k = (0, 0, 0.5)", "distance_to_the_next_conduction_band_eV": 0.05, "hole_mass_mₑ": 5.0, "hole_masses_by_direction_mₑ": {"along a": 1.8, "at 2° from b": 17, "normal to the ab plane": "over 50"}, "hole_density_of_states_mass_mₑ": 6.0, "effective_density_of_valence_states_at_300_K_per_cm3": 3.7e+20, "valence_top_at": "zone-boundary point k = (0, 0.5, 0)", "distance_to_the_next_valence_band_eV": 0.1}, "ground_state": {"method": "r²SCAN+rVV10", "program": "dft", "energy_above_hull_meV_per_atom": 167, "magnetic_order": "none"}, "notes_on_the_results": {"notes": ["Electrons, whose edge lies at the zone-boundary point k = (0, 0, 0.5): 3.41 mₑ along [110], 6.11 at 16° from [1−10] and 1400 normal to the ab plane, with a harmonic mean of 6.56. Their density-of-states mass, with all bands and valleys, is 7.14 mₑ. At the edge's own wavevector, the next band lies 0.16 eV higher. Among the states within 0.1 eV of the edge, that vertical distance falls to about 0.05 eV.", "Holes, whose edge lies at the zone-boundary point k = (0, 0.5, 0): 1.84 mₑ along a, 17.1 at 2° from b and over 100000 normal to the ab plane, with a harmonic mean of 4.99. Their density-of-states mass, with all bands and valleys, is 6.01 mₑ. At the edge's own wavevector, the next band lies 0.43 eV lower. Among the states within 0.1 eV of the edge, that vertical distance falls to about 0.10 eV."], "on_the_method": {"known_error": "We have no test on bands as narrow as its electrons' and holes', whose masses depend strongly on the functional, and whose real carriers often hop as small polarons."}}, "run_times": {"this_property": ["r²SCAN+rVV10 single point with band energies, 6 runs (68 atoms, 18 k-points): from 11 s (bands at 2 k-points) to 76 s (bands at 320 k-points) on 16 vCPUs (AMD EPYC), summing to 4.5 min.", "BoltzTraP2, band interpolation and Boltzmann transport (68 atoms, 7 bands, 409 irreducible k-points): 4 s on 4 vCPUs (Intel Xeon).", "Together these used 73 vCPU-minutes."]}}